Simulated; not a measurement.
{"formula": "RbCdZrF7", "space_group": "Cmcm", "property": "orbital make-up of the electronic states", "method": {"name": "r²SCAN, with Löwdin's projections of the states", "program": "our DFT code", "known_error": "In our tests on 61 crystals, our DFT code and VASP agreed within 0.05 eV on a centre and 1 point on a share nine times in ten, but another choice of orbitals often changes a share by 10 to 60% of itself, and typically moves a centre by 0.1 eV, or by 0.3 for an early metal's d and 0.7 for a metal's p."}, "notes": ["Our DFT code projects the states on free atoms' orbitals, made orthogonal by Löwdin's method, and our own script averages over energy, so counts and shares are approximate.", "A shell's centre is the mean energy of the middle 80% of its filled states, over all its element's atoms, and its marks are the means around their 10% and 90% points. Its count includes its share of the bonds, so a formally empty shell has one too.", "What a shell has below the lowest energy that is counted, as in the 2s bands of N, O and F, is left out, so its count can be short.", "In our tests against measurement (in arXiv:1505.05245 and arXiv:2007.11150), r²SCAN put the d states of Zn and Cd 1.6 to 3.2 eV too high.", "Energies are from the valence-band top, and states are counted down to −12 eV, or −17 for Rb 4p and Cd 4d. A shell may have gaps between its marks, so its centre is a mean and needn't be a level. Weight in a distant band can pull a mark far out, and the centre too.", "The shares of the highest filled and the lowest empty state are means over any states that are degenerate with them. Those within 0.3 eV can differ, since a flatter band nearby can outweigh that state.", "These states are calculated without spin–orbit coupling, which would split Rb 4p.", "The remaining notes are on the crystal's structure and ground state.", "The gap of a halide in r²SCAN is typically 25 to 35% too narrow, by our tests."], "caution": "Some of these results are doubtful; see the notes after them.", "values": {"filled_shells": {"Rb 4p": {"electrons_per_atom": 6.0, "centre_eV": -6.98, "lower_mark_eV": -7.0, "upper_mark_eV": -6.8}, "Cd 4d": {"electrons_per_atom": 9.9, "centre_eV": -4.53, "lower_mark_eV": -5.3, "upper_mark_eV": -1.7}, "Zr 4d": {"electrons_per_atom": 1.5, "centre_eV": -2.88, "lower_mark_eV": -4.4, "upper_mark_eV": -1.9}, "F 2p": {"electrons_per_atom": 5.6, "centre_eV": -1.84, "lower_mark_eV": -3.7, "upper_mark_eV": -0.7}}, "shares_within_0.3_eV_of_the_valence_band_top_percent": {"F 2p": 93, "Cd 4d": 7, "the rest": 1}, "shares_within_0.3_eV_of_the_conduction_band_bottom_percent": {"F 2p": 5, "Zr 4d": 4, "the rest": 91}, "shares_of_the_highest_filled_state_percent": {"F 2p": 93, "Cd 4d": 6}, "shares_of_the_lowest_empty_state_percent": {"F 2p": 4, "Zr 4d": 3, "the rest": 93}}, "structure": {"cell": {"a": 6.825, "b": 11.088, "c": 8.524}, "sites": [["Rb", "4a", 0, 0, 0], ["Cd", "4c", 0, 0.3082, 0.25], ["Zr", "4c", 0, 0.6939, 0.25], ["F", "4c", 0, 0.51, 0.25], ["F", "8f", 0, 0.2948, 0.5132], ["F", "8g", 0.1775, 0.8498, 0.25], ["F", "8g", 0.2047, 0.1419, 0.25]], "relaxed_in": "r²SCAN", "starting_structure": "a calculated one from the Materials Project"}, "ground_state": {"method": "r²SCAN", "program": "our DFT code", "energy_above_hull_meV_per_atom": 2, "magnetic_order": "none"}, "notes_on_the_results": {"notes": ["The highest energy at which Rb 4p holds most of the states is −6.76 eV, and the next band begins 1.20 eV above that.", "The rest of the states lies in shells that aren't named, such as most elements' outer s, or in no orbital, as between the atoms. At the conduction-band bottom it is so large that the named shells are a poor description. Most metals' empty p shells aren't projected on, so their neighbours' counts and shares take in part of that weight."]}, "run_times": {"this_property": ["Our DFT code, r²SCAN single point with density of states (20 atoms, 75 k-points, 700-point k-mesh for the density of states): 25 s on 16 vCPUs (AMD EPYC)."]}}